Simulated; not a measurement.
{"formula": "CrRh4Ir", "space_group": "Cmmm", "property": "magnetic ground state among collinear orders", "method": {"name": "r²SCAN", "program": "dft", "known_error": "On metals of V to Ni other than oxides and halides in our tests, it told rightly whether a magnet has a net moment or is an antiferromagnet in 82 of 96, made strong magnets' net moments 14% too large on average, and gave moments to 13 of 22 that have no magnetic order. Its competing phases and elements may have used any of our builds. Put on one zero, their energies agreed within 0.13 meV per atom in nine of ten, but about one magnetic run in fifty ended in another state."}, "notes": ["The moments are spins alone, and a site's is that within a sphere whose radius is about 0.4 of its atom's shortest bond.", "A label such as Rh1 counts that element's sites, in the structure's order.", "The values with spin–orbit coupling rest on a further run, with no atom moved and the spins started along c. All the others leave it out.", "The polarisation is averaged over about 0.1 eV.", "Moments that are too large can reverse the polarisation's sign, as they do in iron.", "In our tests r²SCAN made most magnetic metals' net moments too large, a few by over half. A weak moment can be several times too large, and even a large one may not be real."], "caution": "Some of these results are doubtful; see the notes after them.", "values": {"magnetic_order": "ferromagnetic", "kind_of_order_is_decided_in_this_method": true, "net_moment_μB_per_formula_unit": 0.95, "magnetisation_T": 0.14, "site_moments_μB": {"Cr": 2.45, "Rh1": -0.34, "Rh2": -0.35, "Ir": -0.26}, "spin_polarisation_at_fermi_level_percent": 28, "with_spin_orbit": {"sizes_of_spin_moments_μB": {"Cr": 2.45, "Rh": 0.31, "Ir": 0.27}, "net_spin_moment_μB_per_formula_unit": 1.05}, "without_it_on_the_same_k_points": {"sizes_of_spin_moments_μB": {"Cr": 2.45, "Rh": 0.32, "Ir": 0.27}, "net_spin_moment_μB_per_formula_unit": 1.05}, "list_of_orders": [{"order": "parallel spins", "energy_meV_per_magnetic_atom": 0}, {"order": "spins opposed in none of the Cr–Cr pairs at 3.79 Å and half at 6.01 Å", "energy_meV_per_magnetic_atom": 23}, {"order": "spins opposed in all of the Cr–Cr pairs at 3.79 Å and half at 6.01 Å", "energy_meV_per_magnetic_atom": 48}, {"order": "spins opposed in none of the Cr–Cr pairs at 3.79 Å and all at 6.01 Å", "energy_meV_per_magnetic_atom": 49}]}, "structure": {"cell": {"a": 3.79, "b": 11.401, "c": 3.789}, "sites": [["Cr", "2a", 0, 0, 0], ["Rh", "4i", 0, 0.3365, 0], ["Rh", "4j", 0, 0.1641, 0.5], ["Ir", "2c", 0.5, 0, 0.5]], "relaxed_in": "r²SCAN", "starting_structure": "a calculated one from the Alexandria database"}, "ground_state": {"method": "r²SCAN", "program": "dft", "energy_above_hull_meV_per_atom": 0}, "notes_on_the_results": {"notes": ["By their coarse meshes of k-points, the list's energies can be several meV off.", "The opposed moments on Rh and Ir are too small to count in the order's name, and over 0.5 μB they would make it ferrimagnetic.", "This is the lowest state found from nine collinear starts. The list's distances and energies, per Cr, are from rougher runs with fewer k-points, on the structure relaxed from parallel spins. With the two compared states relaxed and with the full k-points, the best other state of short period (spins opposed in none of the pairs at 3.79 Å and all at 6.01 Å) lies 47 meV per Cr higher. An order that turns over less often, as with two layers up and two down, or unevenly, as with one spin in four, lies closer to parallel spins, at +25 meV per Cr with the full k-points, but isn't counted as the best other state. The list leaves out further states, from +151 up."]}}